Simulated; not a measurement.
{"formula": "ZnSiO3", "space_group": "Ibam", "property": "spin–orbit splittings at the band edges", "method": {"name": "r²SCAN with spin–orbit coupling", "program": "dft", "known_error": "In our tests on 11 semiconductors with no atom heavier than tellurium, r²SCAN's split-off energies were typically 5% under the measured ones (in Carrier and Wei, arXiv:cond-mat/0403409), while its gaps are usually too narrow, and its spin splittings have had only one test against measurement (Sakano et al., arXiv:1205.3005)."}, "notes": ["The bands, and so the gap, were made self-consistent with spin–orbit coupling, with no atom moved.", "The crystal has an inversion, which with time reversal keeps every level twofold, so no band's spins are split.", "Coordinates of k are in the reciprocal axes of the conventional cell.", "The remaining notes are on the crystal's structure and ground state.", "The gap in r²SCAN is typically 20 to 30% too narrow, by our tests."], "caution": "The crystal's structure or ground state is in some doubt; see the notes after the results.", "structure": {"cell": {"a": 9.385, "b": 9.625, "c": 5.469}, "sites": [["Zn", "8g", 0, 0.1886, 0.25], ["Si", "8j", 0.2084, 0.4179, 0], ["O", "8f", 0.3347, 0, 0.25], ["O", "8j", 0.12, 0.8963, 0], ["O", "8j", 0.1189, 0.274, 0]], "relaxed_in": "r²SCAN", "starting_structure": "a calculated one from the Alexandria database"}, "values": {"r²SCAN_gap_without_the_coupling_eV": 4.34, "r²SCAN_gap_with_the_coupling_eV": 4.33, "valence_top_at": "near k = (0.67, 0, 0)", "conduction_bottom_at": "Γ", "valence_spin_splitting_meV": 0, "valence_spin_splitting_coefficient_α_eV_Å": 0, "conduction_spin_splitting_meV": 0, "conduction_spin_splitting_coefficient_α_eV_Å": 0}, "ground_state": {"method": "r²SCAN", "program": "dft", "energy_above_hull_meV_per_atom": 39, "magnetic_order": "none"}, "notes_on_the_results": {"notes": ["Without the coupling, neither edge is a threefold level that lies clear of the other bands, so no split-off energy is given.", "The remaining notes are on the crystal's structure and ground state.", "The crystal's relaxation moved far from the starting structure.", "Another structure of this formula, a measured one (COD 2106565) in space group C2/c, lies 11 meV per atom below the crystal."]}, "run_times": {"this_property": ["r²SCAN+SOC single point with band energies (20 atoms, 45 k-points, with a search for the band edges over many further k-points): 15 s on 16 vCPUs (AMD EPYC)."]}}